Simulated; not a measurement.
{"formula": "ZnICl", "space_group": "Cmmm", "property": "band gap", "method": {"name": "HSE06, without phonons or spin–orbit coupling, but for the values that name the coupling", "program": "dft"}, "notes": ["The change that spin–orbit coupling makes to the gap is from HSE06 made self-consistent with it.", "Coordinates of k are in the reciprocal axes of the conventional cell."], "values": {"band_gap_eV": 4.21, "gap_type": "indirect", "valence_top_at": "zone-boundary point k = (0, 1, 0.5)", "conduction_bottom_at": "Γ", "least_direct_gap_eV": 4.3, "least_direct_gap_at": "Γ", "band_gap_with_spin_orbit_eV": 4.07, "gap_type_with_spin_orbit": "direct, or nearly so", "least_direct_gap_with_spin_orbit_eV": 4.07}, "structure": {"cell": {"a": 8.646, "b": 10.657, "c": 4.073}, "sites": [["Zn", "4i", 0, 0.1466, 0], ["I", "4j", 0, 0.2961, 0.5], ["Cl", "4g", 0.196, 0, 0]], "relaxed_in": "r²SCAN+rVV10", "starting_structure": "a calculated one from the Alexandria database"}, "ground_state": {"method": "r²SCAN+rVV10", "program": "dft", "energy_above_hull_meV_per_atom": 20, "band_gap_eV": 3.54, "band_gap_with_spin_orbit_eV": 3.41, "magnetic_order": "none"}, "notes_on_the_results": {"on_the_method": {"known_error": "In our tests on ten ionic halides to which it gave 4 to 6 eV, HSE06 was 1.1 to 2.6 eV narrower than the measured band gap."}}, "run_times": {"this_property": ["HSE06 single point with band energies, 2 runs (6 atoms): 9 s (24 k-points, bands at 1 k-point) and 12 s (45 k-points, bands at 6 k-points) on 16 vCPUs (Intel Xeon).", "HSE06+SOC single point with band energies (6 atoms, 24 k-points, bands at 1 k-point): 49 s on 16 vCPUs (Intel Xeon).", "Together these used 19 vCPU-minutes."]}}